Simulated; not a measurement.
{"material": "amorphous SiO₂/largely crystalline HfO₂ with an oxide layer of 75% P and 25% Nb", "family": "dipole layers between amorphous silica and largely crystalline hafnia", "design": {"dopant": "Nb", "codopant": "P", "share": 75}, "added_cations_1e14_per_cm2": {"Nb": 1.81, "P": 5.44}, "method": "Learned potentials made this structure. NEP89 quenched the two films, and PET-MAD relaxed them, and then, with every mass set to 25 u, melted the middle of the stack at 5000 K, held it at 3200 K for 4.5 ps, cooled it to 1400 K in 9 ps and then to 100 K, and relaxed it. r²SCAN at 500 eV (PAW, Γ point, dipole correction) then relaxed it for up to 12 steps, towards 0.12 eV/Å. Atoms tagged 0 stayed where the potentials put them, and those tagged 2 moved as one body. The undoped stacks' and crystalline oxides' values were calculated beforehand in the DFT code, with the same PAW files. A threshold shift is the vacuum step of a blank, which is the same stack with a layer of HfO₂, less this stack's. Each film's order is measured by the strongest Bragg peak of its outermost 12 cations, which is 1 in a perfect crystal. With only that many atoms, even a glass has a sizeable peak by chance. They are mostly atoms that are held during the melt, so either film can be less ordered nearer the layer. A cell counts only if a chain of bonds to oxygen joins the silica to the hafnia. By our own rule, a bond is within 1.25 times the sum of two covalent radii, or 3.1 Å for Ag, Cd, Hg, Tl, Pb, Bi and Po. This test wasn't applied to the blank's cells, or to those of the check against measurements. In trials with P alone, no chain of bonds joined the silica to the hafnia in 3 of 16 cells. The shift of such a cell is that of two separate faces with the oxide between them, and not of a bonded gate stack.", "check_against_measurements": "This method missed its check: for six elements, differences between mean shifts were 0.32 V off, where 0.25 was allowed and predicting no change gives 0.44. That supports a large change's direction, and not its size. The other quantities are unchecked. No measured shift was compared for Nb. No measured shift was compared for P.", "limits": "There is no silicon channel, gate metal or fixed charge, and the layer was put at the interface by hand. The potentials have no explicit long-range electrostatics. PET-MAD's energies favour large dipoles more than r²SCAN's do, so it probably exaggerates differences between layers. The slab's free faces can set its gap. The melt's height is fixed by an assumed volume for each oxide, which the added thickness mostly repeats.", "zero_of_the_shifts": "The blank only adds HfO₂ to HfO₂, which should shift nothing, yet its vacuum step lies 0.26 ± 0.05 V from that of the stack with no layer, for an unknown cause. So the zero of these shifts is unsure by about that much, and those from the blank were mostly more negative than the measured ones.", "threshold_shift_of_all_cells_V": {"mean": -0.595, "standard_error": 0.086, "cells": 114, "mean_from_the_stack_with_no_layer": -0.318}, "r2SCAN": {"vacuum_step_hafnia_less_silica_eV": -0.553, "slab_gap_eV": 3.326, "highest_filled_state_shares": {"Si": 0.0, "O": 0.95, "Hf": 0.05, "Nb": 0.0, "P": 0.0}, "lowest_empty_state_shares": {"Si": 0.0, "O": 0.3, "Hf": 0.03, "Nb": 0.65, "P": 0.01}, "threshold_shift_V": -0.92, "largest_force_left_eV_per_angstrom": 0.858, "dopants": {"Nb": {"effective_coordination_number": 4.22, "oxygen_bond_angstrom": 1.912, "share_of_its_oxygens_on_Si": 0.1, "share_of_its_oxygens_on_Hf": 0.3}, "P": {"effective_coordination_number": 3.91, "oxygen_bond_angstrom": 1.537, "share_of_its_oxygens_on_Si": 0.17, "share_of_its_oxygens_on_Hf": 0.48}}, "strongest_Bragg_peak_of_the_outermost": {"Hf": 1.0, "Si": 0.69}, "fewest_bonds_to_cut_to_part_the_films": 4, "Si_O_Si_bridges": 45, "oxygens_on_one_Si": 6, "O_O_bonds": 0}, "structure_from_the_learned_potentials": {"cell_angstrom": [10.5, 10.5, 30.0], "elements": "Si Si O O O O O Si O O Si O O O Si O O O Si O O Si Si O O O O Si O O O O Si O Si O Si O Si O O O O O Si O Si Si Si O O Si Si O O O O O O Si O O O O O Si O Si Si O Si O O O O Hf O Hf Hf Hf O O O O O O Hf Hf Hf O O O Hf Hf Hf O O O O O Hf O O O O Hf Hf O O Hf O Hf O O O Hf Hf O O O Hf Hf O O Hf O Hf Hf O Hf O Hf O O O O O O O O O O O O O O O O Nb O O O O P P P P O O O O Nb O O O P O O P O O O", "tags": "0001110101000000110010010001101100011110110111111000000001011011000101102221221221121121121221121121222211112222121212121211112221221111111122221111111111111111111111111111", "positions_angstrom": [[7.484, 8.54, 6.197], [7.099, 0.85, 6.186], [1.597, 6.34, 5.855], [5.211, 0.832, 12.302], [8.282, 5.298, 14.069], [8.364, 0.161, 11.934], [4.735, 9.194, 8.864], [1.945, 9.408, 11.681], [6.748, 2.186, 5.319], [9.99, 1.937, 11.226], [2.865, 2.581, 6.322], [6.34, 3.605, 7.43], [8.898, 7.745, 6.244], [1.711, 3.65, 5.885], [1.023, 4.974, 6.496], [5.766, 0.5, 7.085], [3.805, 4.823, 14.5], [9.998, 0.236, 18.379], [5.43, 6.338, 5.961], [4.28, 2.982, 5.682], [6.136, 2.715, 10.857], [6.027, 9.98, 8.336], [9.657, 0.68, 8.016], [10.354, 6.476, 12.965], [5.428, 6.012, 7.576], [2.886, 7.628, 7.812], [1.308, 4.886, 8.098], [3.533, 4.394, 12.934], [1.074, 6.484, 10.523], [9.919, 5.189, 6.305], [6.393, 0.328, 9.721], [8.41, 7.958, 14.255], [6.574, 5.019, 8.213], [10.076, 2.051, 8.81], [5.82, 3.424, 5.889], [1.712, 2.808, 10.19], [5.473, 1.241, 10.708], [4.913, 4.776, 12.135], [1.271, 6.545, 12.15], [6.456, 7.503, 5.531], [3.974, 1.395, 10.079], [10.128, 4.459, 9.938], [7.07, 8.876, 7.745], [1.921, 7.996, 12.497], [5.392, 4.153, 10.709], [6.423, 5.02, 9.82], [9.356, 6.556, 14.247], [3.771, 1.206, 13.059], [9.685, 0.326, 10.96], [3.097, 2.569, 7.922], [2.08, 8.963, 5.726], [1.762, 10.338, 6.556], [2.645, 7.499, 6.207], [8.332, 1.097, 7.206], [2.472, 10.2, 8.0], [7.482, 9.965, 5.386], [10.321, 6.966, 8.255], [2.594, 8.995, 10.252], [4.007, 6.961, 5.518], [0.458, 5.731, 9.235], [2.735, 0.075, 12.525], [2.395, 1.121, 5.801], [9.412, 10.312, 9.407], [4.017, 4.0, 9.867], [0.201, 0.15, 6.885], [9.241, 6.435, 7.134], [7.943, 5.784, 7.825], [0.102, 2.895, 10.047], [3.154, 8.936, 8.734], [0.422, 9.94, 11.5], [3.155, 2.683, 9.499], [5.884, 4.93, 5.233], [5.773, 4.022, 22.75], [5.776, 7.523, 22.744], [8.301, 0.529, 22.945], [3.472, 9.262, 18.499], [8.298, 7.527, 22.942], [4.517, 0.522, 24.328], [5.893, 0.644, 20.591], [9.767, 4.025, 24.34], [3.047, 7.519, 22.935], [2.288, 7.518, 18.49], [6.818, 9.279, 21.033], [0.526, 0.535, 22.746], [4.029, 3.922, 19.036], [6.654, 7.754, 15.989], [4.518, 4.02, 24.333], [8.298, 2.61, 19.483], [5.407, 3.813, 17.195], [5.807, 2.274, 24.708], [9.843, 1.953, 20.569], [0.522, 4.022, 22.757], [9.767, 7.526, 24.329], [0.629, 7.384, 17.162], [0.372, 3.776, 20.683], [3.367, 2.268, 24.762], [9.144, 4.34, 20.089], [1.831, 2.148, 21.063], [0.558, 9.277, 24.691], [9.456, 9.485, 20.648], [1.935, 9.273, 23.224], [0.525, 7.521, 22.746], [3.051, 0.525, 22.937], [3.368, 9.27, 24.749], [4.416, 5.982, 20.252], [0.482, 0.182, 20.7], [5.521, 4.148, 20.608], [7.389, 0.65, 19.178], [8.617, 5.78, 24.761], [9.77, 0.526, 24.331], [5.778, 0.532, 22.748], [1.931, 2.272, 23.236], [1.159, 9.506, 16.851], [5.806, 9.273, 24.695], [4.394, 0.548, 19.221], [7.183, 5.775, 23.233], [3.135, 2.13, 19.485], [8.298, 4.026, 22.954], [4.535, 2.341, 20.925], [3.368, 5.775, 24.759], [5.82, 7.474, 20.686], [7.186, 9.277, 23.232], [1.713, 5.363, 20.778], [8.512, 9.294, 16.559], [8.509, 9.314, 18.991], [7.007, 2.383, 21.115], [4.516, 7.52, 24.323], [1.93, 5.77, 23.236], [8.62, 9.276, 24.76], [2.704, 5.609, 19.119], [0.557, 5.777, 24.707], [7.183, 2.276, 23.238], [1.907, 9.482, 21.136], [6.821, 5.723, 21.097], [6.833, 7.91, 18.622], [4.398, 8.676, 20.061], [0.833, 5.402, 17.768], [6.479, 3.531, 18.836], [9.768, 7.882, 18.4], [3.34, 2.77, 12.751], [8.619, 2.275, 24.767], [5.806, 5.774, 24.7], [0.559, 2.272, 24.71], [3.047, 4.021, 22.951], [7.08, 4.094, 15.91], [3.631, 5.082, 16.919], [7.797, 2.796, 13.911], [3.921, 1.192, 14.682], [0.412, 3.598, 17.103], [2.242, 5.274, 12.496], [1.428, 3.31, 18.814], [6.04, 5.848, 17.477], [9.322, 3.073, 17.774], [2.761, 5.226, 15.647], [0.79, 0.309, 17.557], [7.729, 8.772, 15.416], [8.201, 3.958, 14.908], [9.555, 0.651, 14.398], [7.027, 9.923, 14.626], [4.657, 7.955, 17.403], [3.642, 2.348, 17.049], [8.046, 0.855, 13.684], [0.874, 1.574, 16.722], [9.609, 3.72, 15.405], [4.102, 10.367, 16.732], [4.368, 1.251, 16.207], [5.777, 1.872, 16.224], [2.208, 6.613, 15.55], [6.023, 7.337, 17.412], [1.87, 0.398, 18.744], [1.703, 4.107, 15.582], [10.01, 6.632, 15.671]]}, "structure_after_r2SCAN": {"cell_angstrom": [10.5, 10.5, 30.0], "elements": "Si Si O O O O O Si O O Si O O O Si O O O Si O O Si Si O O O O Si O O O O Si O Si O Si O Si O O O O O Si O Si Si Si O O Si Si O O O O O O Si O O O O O Si O Si Si O Si O O O O Hf O Hf Hf Hf O O O O O O Hf Hf Hf O O O Hf Hf Hf O O O O O Hf O O O O Hf Hf O O Hf O Hf O O O Hf Hf O O O Hf Hf O O Hf O Hf Hf O Hf O Hf O O O O O O O O O O O O O O O O Nb O O O O P P P P O O O O Nb O O O P O O P O O O", "tags": "0001110101000000110010010001101100011110110111111000000001011011000101102221221221121121121221121121222211112222121212121211112221221111111122221111111111111111111111111111", "positions_angstrom": [[7.484, 8.54, 6.197], [7.099, 0.85, 6.186], [1.597, 6.34, 5.855], [5.302, 0.644, 12.184], [8.568, 4.822, 13.852], [8.381, 0.012, 11.992], [4.735, 9.194, 8.864], [1.916, 9.275, 11.645], [6.748, 2.186, 5.319], [10.048, 1.834, 11.226], [2.865, 2.581, 6.322], [6.34, 3.605, 7.43], [8.898, 7.745, 6.244], [1.711, 3.65, 5.885], [1.023, 4.974, 6.496], [5.766, 0.5, 7.085], [4.233, 4.358, 14.375], [10.483, -0.548, 18.064], [5.43, 6.338, 5.961], [4.28, 2.982, 5.682], [6.25, 2.612, 10.76], [6.027, 9.98, 8.336], [9.657, 0.68, 8.016], [10.565, 6.088, 12.747], [5.428, 6.012, 7.576], [2.886, 7.628, 7.812], [1.308, 4.886, 8.098], [3.78, 4.178, 12.815], [1.298, 6.364, 10.434], [9.919, 5.189, 6.305], [6.49, 0.27, 9.68], [8.619, 7.417, 14.067], [6.574, 5.019, 8.213], [10.076, 2.051, 8.81], [5.82, 3.424, 5.889], [1.754, 2.758, 10.184], [5.554, 1.161, 10.646], [5.15, 4.645, 12.087], [1.502, 6.356, 12.056], [6.456, 7.503, 5.531], [4.057, 1.341, 10.012], [10.173, 4.421, 9.965], [7.07, 8.876, 7.745], [1.984, 7.858, 12.455], [5.524, 4.048, 10.647], [6.513, 4.987, 9.806], [9.61, 6.091, 14.038], [3.843, 1.012, 12.892], [9.666, 0.235, 11.004], [3.097, 2.569, 7.922], [2.08, 8.963, 5.726], [1.762, 10.338, 6.556], [2.645, 7.499, 6.207], [8.332, 1.097, 7.206], [2.472, 10.2, 8.0], [7.482, 9.965, 5.386], [10.321, 6.966, 8.255], [2.57, 8.907, 10.216], [4.007, 6.961, 5.518], [0.476, 5.698, 9.234], [2.743, -0.038, 12.378], [2.395, 1.121, 5.801], [9.424, 10.301, 9.402], [4.108, 3.928, 9.861], [0.201, 0.15, 6.885], [9.241, 6.435, 7.134], [7.943, 5.784, 7.825], [0.133, 2.836, 10.076], [3.154, 8.936, 8.734], [0.393, 9.784, 11.49], [3.2, 2.635, 9.5], [5.884, 4.93, 5.233], [6.524, 3.024, 22.338], [6.526, 6.524, 22.332], [9.051, -0.469, 22.532], [3.839, 8.36, 18.829], [9.048, 6.529, 22.529], [5.267, -0.476, 23.916], [6.38, -0.424, 20.19], [10.517, 3.027, 23.928], [3.797, 6.521, 22.523], [2.668, 6.63, 18.349], [7.735, 8.25, 20.596], [1.277, -0.463, 22.334], [4.711, 3.113, 18.805], [6.828, 7.019, 15.754], [5.269, 3.022, 23.921], [8.937, 1.59, 19.055], [6.011, 3.093, 16.903], [6.557, 1.276, 24.295], [10.46, 1.032, 20.256], [1.273, 3.024, 22.344], [10.517, 6.527, 23.916], [1.044, 6.552, 16.943], [1.016, 2.854, 20.26], [4.118, 1.27, 24.35], [9.79, 3.345, 19.597], [2.5, 1.224, 20.642], [1.309, 8.279, 24.278], [10.242, 8.604, 20.306], [2.686, 8.275, 22.811], [1.275, 6.523, 22.334], [3.801, -0.473, 22.525], [4.118, 8.272, 24.336], [5.019, 5.289, 19.917], [1.138, -0.633, 20.265], [6.259, 3.106, 20.26], [7.854, -0.277, 18.82], [9.368, 4.782, 24.349], [10.521, -0.472, 23.919], [6.528, -0.466, 22.336], [2.681, 1.274, 22.824], [1.467, 8.636, 16.49], [6.557, 8.275, 24.283], [4.905, -0.355, 18.751], [7.933, 4.777, 22.821], [3.757, 1.297, 19.03], [9.049, 3.028, 22.541], [5.183, 1.334, 20.499], [4.119, 4.777, 24.347], [6.55, 6.538, 20.306], [7.936, 8.279, 22.82], [2.372, 4.428, 20.489], [8.626, 8.605, 16.404], [9.018, 8.445, 18.79], [7.65, 1.469, 20.703], [5.266, 6.522, 23.911], [2.681, 4.772, 22.823], [9.37, 8.278, 24.347], [3.399, 4.824, 18.897], [1.308, 4.779, 24.295], [7.933, 1.278, 22.826], [2.686, 8.566, 20.47], [7.483, 4.754, 20.687], [7.343, 7.026, 18.32], [5.228, 8.172, 20.219], [1.018, 4.497, 17.386], [7.136, 2.611, 18.425], [10.124, 6.978, 18.132], [3.505, 2.586, 12.563], [9.369, 1.277, 24.355], [6.557, 4.776, 24.288], [1.309, 1.274, 24.298], [3.798, 3.023, 22.538], [7.616, 3.461, 15.725], [3.974, 4.247, 16.784], [8.068, 2.423, 13.565], [4.007, 0.866, 14.487], [0.802, 2.775, 16.701], [2.56, 5.168, 12.438], [2.013, 2.465, 18.403], [6.346, 5.082, 17.23], [9.745, 2.021, 17.249], [3.148, 4.5, 15.511], [1.257, -0.529, 17.175], [7.862, 8.138, 15.228], [8.628, 3.436, 14.59], [9.27, 0.232, 14.655], [7.05, 9.177, 14.444], [5.03, 7.186, 17.509], [4.516, 1.549, 16.819], [7.828, 0.446, 13.819], [1.406, 0.725, 16.344], [10.067, 3.194, 15.003], [4.687, 9.592, 16.166], [4.916, 0.474, 15.741], [6.331, 1.06, 15.368], [2.552, 5.869, 15.494], [6.371, 6.584, 17.203], [2.385, -0.447, 18.332], [2.2, 3.316, 15.275], [10.35, 6.102, 15.406]]}, "notes_on_the_results": {"note": "This is one small cell. Its step scatters from cell to cell by 0.6 to 1.2 V, depending on the layer, so only the mean of many is a prediction. A state's shares are as the DFT code divides it among the atoms, and another division would give other shares. In 30 of the 114 cells in the mean, cutting 3 bonds or fewer would part the two films. The other 84 have a mean shift of −0.62 ± 0.10 V."}, "run_times": ["melt and quench of 2 cells with the learned potential PET-MAD, 64 runs (172 atoms): 2,128 to 6,033 s each on 4 vCPUs (AMD EPYC, Intel Xeon).", "r²SCAN relaxation, 127 runs (172 atoms): 105 to 955 s each on 16 vCPUs (AMD EPYC, Intel Xeon).", "HSE06 single point, 3 runs (172 atoms): 422 to 523 s each on 16 vCPUs (AMD EPYC, Intel Xeon)."]}